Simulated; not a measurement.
{"formula": "LaYPSe", "space_group": "R3m", "property": "relaxed structure and formation energy", "method": {"name": "r²SCAN+rVV10", "program": "dft"}, "notes": ["A learned potential took the relaxation's first steps, and DFT finished it. No distortion of lower symmetry was looked for, except any that an order of spins or orbitals brings, so the crystal may be unstable against one.", "The hull is built from a list of measured and predicted phases of these elements, in the same method. Most of those were relaxed by a learned potential and then loosely by DFT, which in a few left the potential's cell as it was.", "In our tests the cohesive energies of 22 transition metals missed by 0.4 eV per atom on average, and a compound carries its elements' errors in proportion.", "The states at the Fermi level are averaged over about 0.1 eV.", "Our list of phases has no other structure of this formula, so none was compared."], "structure": {"cell": {"a": 4.13, "c": 20.675}, "sites": [["La", "3a", 0, 0, 0], ["Y", "3a", 0, 0, 0.4879], ["P", "3a", 0, 0, 0.7494], ["Se", "3a", 0, 0, 0.2385]], "relaxed_in": "r²SCAN+rVV10", "before_relaxation": {"source": "a calculated one from the Alexandria database", "space_group": "R3m", "cell": {"a": 4.143, "c": 20.771}, "sites": [["La", "3a", 0, 0, 0], ["Y", "3a", 0, 0, 0.4871], ["P", "3a", 0, 0, 0.7486], ["Se", "3a", 0, 0, 0.2386]]}}, "values": {"formation_energy_eV_per_atom": -2.091, "energy_above_hull_meV_per_atom": 16, "cohesive_energy_eV_per_atom": 5.8, "band_gap_eV": 0.0, "states_at_fermi_level_per_eV_per_atom": 0.36, "unenhanced_sommerfeld_coefficient_mJ_per_K2_per_mol_of_atoms": 0.85, "density_g_per_cm3": 5.51, "volume_Å3_per_atom": 25.45, "magnetic_order": "none", "dimensions_of_bonding": 3, "is_polar": true, "nearest_neighbours_Å": {"Y–P": 2.81, "La–P": 2.93, "Y–Se": 2.95}, "neighbours": {"La": "3 P at 2.93 Å and 3 Se at 3.09 Å [LaP₃Se₃ octahedron, angles 84 to 93°]", "Y": "3 P at 2.81 Å and 3 Se at 2.95 Å [YP₃Se₃ octahedron, angles 88 to 95°]", "P": "3 Y at 2.81 Å and 3 La at 2.93 Å", "Se": "3 Y at 2.95 Å and 3 La at 3.09 Å"}, "shortest_distances_of_other_pairs_Å": {"La–Y": 3.99}, "lowest_mixture_of_other_formulas": [{"formula": "La3PSe2", "space_group": "C2/m", "share_of_atoms": 0.5, "formation_energy_eV_per_atom": -2.187, "structure_is_by_analogy": true}, {"formula": "Y3P2Se", "space_group": "P-3m1", "share_of_atoms": 0.5, "formation_energy_eV_per_atom": -2.029, "structure_is_from": "OQMD"}], "energy_above_that_mixture_meV_per_atom": 16}, "notes_on_the_results": {"notes": ["Through its 3 P and 3 Se, La shares edges with 6 La and 6 Y, and corners with 6 Y. Through its 3 P and 3 Se, Y shares edges with 6 La and 6 Y, and corners with 6 La.", "The formation energy is relative to double hcp La, hcp Y (ferromagnetic in r²SCAN+rVV10, unlike the real metal; the moments lower that metal by about 40 meV per Y atom), black P (measured enthalpies usually start from red P or else from white P, which lies higher) and trigonal Se.", "No lower state came from starting with parallel or opposed spins."], "on_the_method": {"known_error": "On compounds with a large volume per atom in our tests, it missed measured formation enthalpies by 0.06 eV per atom and volumes by 1.7% on average. Its competing phases and elements may have used any of our builds. Put on one zero, their energies agreed within 0.13 meV per atom in nine of ten, but about one magnetic run in fifty ended in another state."}}, "run_times": {"relaxation_and_ground_state": ["The learned potential PET-MAD, first guess at the structure, which DFT may not use (4 atoms): 11 s on 4 vCPUs (AMD EPYC).", "r²SCAN+rVV10 single point, 6 runs: from 8 s (4 atoms, 392 k-points, light settings) to 17 s (8 atoms, 196 k-points, spin-polarised, light settings) on 4 vCPUs (AMD EPYC), summing to 65 s.", "r²SCAN+rVV10 single point, 2 runs (8 atoms, 196 k-points, spin-polarised, light settings): 12 to 14 s each on 16 vCPUs (AMD EPYC).", "r²SCAN+rVV10 relaxation (4 atoms, 392 k-points, 5 steps): 17 s on 4 vCPUs (AMD EPYC).", "r²SCAN+rVV10 relaxation (4 atoms, 2,048 k-points, 4 steps): 13 s on 16 vCPUs (AMD EPYC).", "r²SCAN+rVV10 single point with band energies (4 atoms, 500 k-points, bands at 213 k-points): 13 s on 4 vCPUs (AMD EPYC).", "Together these used 17 vCPU-minutes."]}}